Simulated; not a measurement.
{"material": "amorphous SiO₂/largely crystalline HfO₂ with an oxide layer of 75% Sc and 25% Mg", "family": "dipole layers between amorphous silica and largely crystalline hafnia", "design": {"dopant": "Mg", "codopant": "Sc", "share": 75}, "added_cations_1e14_per_cm2": {"Mg": 1.81, "Sc": 5.44}, "method": "Learned potentials made this structure. NEP89 quenched the two films, and PET-MAD relaxed them, and then, with every mass set to 25 u, melted the middle of the stack at 5000 K, held it at 3200 K for 4.5 ps, cooled it to 1400 K in 9 ps and then to 100 K, and relaxed it. r²SCAN at 500 eV (PAW, Γ point, dipole correction) then relaxed it for up to 12 steps, towards 0.12 eV/Å. Atoms tagged 0 stayed where the potentials put them, and those tagged 2 moved as one body. The undoped stacks' and crystalline oxides' values were calculated beforehand in the DFT code, with the same PAW files. A threshold shift is the vacuum step of a blank, which is the same stack with a layer of HfO₂, less this stack's.", "check_against_measurements": "This method missed its check: for six elements, differences between mean shifts were 0.32 V off, where 0.25 was allowed and predicting no change gives 0.44. That supports a large change's direction, and not its size. The other quantities are unchecked. Measured with Sc alone, in other stacks: −0.05 V for a whole film of its oxide, with fixed charge taken out (Adachi et al., ECS Transactions 11(4), 157, 2007).", "limits": "There is no silicon channel, gate metal or fixed charge, and the layer was put at the interface by hand. The potentials have no explicit long-range electrostatics. PET-MAD's energies favour large dipoles more than r²SCAN's do, so it probably exaggerates differences between layers. The slab's free faces can set its gap. The melt's height is fixed by an assumed volume for each oxide, which the added thickness mostly repeats.", "note": "This is one small glass. Its step scatters from glass to glass by 0.6 to 1.2 V, depending on the layer, so only the mean of many is a prediction. A state's shares are as the DFT code divides it among the atoms, and another division would give other shares.", "zero_of_the_shifts": "The blank only adds HfO₂ to HfO₂, which should shift nothing, yet its vacuum step lies 0.26 ± 0.05 V from that of the stack with no layer, for an unknown cause. So the zero of these shifts is unsure by about that much, and those from the blank were mostly more negative than the measured ones. This layer's mean shift is negative from the blank and positive from the stack with no layer, so the calculation doesn't show which way it moves a threshold.", "threshold_shift_of_all_cells_V": {"mean": -0.183, "standard_error": 0.07, "cells": 128, "mean_from_the_stack_with_no_layer": 0.082}, "r2SCAN": {"vacuum_step_hafnia_less_silica_eV": -1.841, "slab_gap_eV": 4.305, "highest_filled_state_shares": {"Si": 0.02, "O": 0.95, "Hf": 0.01, "Sc": 0.02, "Mg": 0.0}, "lowest_empty_state_shares": {"Si": 0.01, "O": 0.4, "Hf": 0.29, "Sc": 0.29, "Mg": 0.01}, "threshold_shift_V": 0.147, "largest_force_left_eV_per_angstrom": 0.069, "dopants": {"Mg": {"effective_coordination_number": 4.18, "oxygen_bond_angstrom": 2.009, "share_of_its_oxygens_on_Si": 0.56, "share_of_its_oxygens_on_Hf": 0.44}, "Sc": {"effective_coordination_number": 4.73, "oxygen_bond_angstrom": 2.078, "share_of_its_oxygens_on_Si": 0.58, "share_of_its_oxygens_on_Hf": 0.5}}, "Si_O_Si_bridges": 39, "oxygens_on_one_Si": 18, "O_O_bonds": 0}, "structure_from_the_learned_potentials": {"cell_angstrom": [10.5, 10.5, 29.0], "elements": "Si O O O O O Si O O O O O Si Si O Si O O O Si O O O Si O Si Si Si O O Si Si O Si Si Si O O O Si Si O Si O O Si O O O O O Si O Si O O O O Si O Si O Si O O O O O O O O O O O O O O O Hf Hf O O O O O Hf Hf Hf Hf O O O O O O O Hf O Hf Hf O Hf O Hf Hf O O O O O Hf O O O O O O Hf O O O Hf O O Hf Hf O Hf O O Hf O Hf Hf O Hf O O O O O O Hf Hf Sc O O Sc O O Mg O Sc O O Mg Sc O Sc O Sc O O", "tags": "1101111100111111100001001000011101100010000010000010101010100010111001111112221212212121112122112122222122211121121221121211111222122122111222111111111111111111111", "positions_angstrom": [[9.461, 2.844, 11.508], [1.826, 3.637, 12.927], [5.498, 1.942, 8.006], [6.783, 7.524, 13.825], [7.872, 2.674, 11.534], [3.503, 7.739, 10.268], [2.461, 6.663, 9.67], [1.514, 1.5, 14.766], [8.62, 5.064, 6.906], [3.021, 6.167, 8.213], [5.498, 1.627, 12.244], [9.454, 7.022, 11.688], [4.963, 8.156, 10.838], [7.538, 1.646, 15.174], [5.634, 5.108, 13.766], [7.566, 7.496, 15.287], [7.463, 5.37, 12.1], [2.45, 4.68, 6.004], [6.457, 4.384, 8.235], [3.416, 8.642, 6.467], [3.221, 0.674, 7.646], [8.242, 5.824, 9.506], [1.993, 8.897, 7.263], [6.089, 3.212, 7.184], [1.092, 6.666, 14.559], [8.752, 9.887, 7.528], [2.376, 6.126, 6.698], [6.188, 8.374, 8.018], [5.011, 3.895, 6.18], [3.808, 1.51, 10.104], [2.775, 4.652, 12.058], [4.058, 1.976, 11.622], [9.232, 0.253, 6.229], [8.788, 5.733, 11.063], [2.737, 6.475, 14.522], [0.744, 7.982, 7.79], [3.233, 3.182, 7.999], [9.786, 8.64, 7.701], [1.08, 7.472, 9.32], [7.53, 5.58, 8.022], [8.826, 3.444, 6.808], [0.48, 1.343, 7.846], [0.002, 1.269, 6.287], [3.533, 9.895, 5.437], [2.267, 5.39, 10.693], [3.462, 3.5, 6.4], [7.404, 2.807, 6.336], [4.726, 8.61, 7.401], [8.807, 0.345, 8.848], [3.287, 2.171, 5.493], [7.307, 6.12, 16.097], [3.953, 1.818, 8.548], [10.027, 2.182, 12.876], [2.821, 0.724, 6.04], [4.061, 3.647, 11.658], [9.991, 2.781, 5.88], [6.695, 1.248, 16.495], [9.069, 2.975, 8.35], [6.305, 6.283, 12.886], [6.768, 6.92, 7.6], [9.789, 1.638, 8.907], [0.836, 6.633, 6.86], [2.497, 2.443, 13.863], [7.237, 9.408, 7.354], [4.944, 9.404, 11.824], [10.26, 1.948, 10.393], [9.762, 4.422, 11.253], [3.229, 7.18, 5.786], [1.272, 0.677, 5.526], [9.129, 7.74, 14.901], [6.789, 2.957, 14.571], [6.012, 8.467, 9.62], [1.184, 3.678, 17.776], [9.266, 7.268, 17.698], [0.494, 9.584, 13.768], [10.098, 5.404, 23.514], [2.041, 5.41, 23.553], [7.609, 3.662, 21.745], [2.318, 2.028, 18.225], [0.893, 0.155, 23.134], [7.718, 0.471, 14.024], [10.135, 3.654, 21.556], [2.042, 8.904, 23.553], [7.06, 8.787, 16.158], [4.842, 5.416, 23.495], [10.396, 0.216, 19.456], [3.473, 8.909, 22.019], [10.276, 3.729, 19.393], [2.501, 5.368, 18.003], [1.344, 0.299, 18.002], [4.844, 1.916, 23.497], [1.06, 8.858, 19.556], [10.135, 7.156, 21.557], [4.884, 7.161, 21.536], [3.66, 1.963, 19.82], [9.008, 1.873, 19.887], [8.726, 5.412, 22.041], [3.757, 7.223, 17.954], [8.725, 1.912, 22.041], [0.893, 7.157, 23.136], [7.611, 7.164, 21.746], [6.134, 0.164, 23.128], [4.842, 8.913, 23.493], [2.477, 8.948, 18.094], [0.894, 3.656, 23.136], [2.355, 0.156, 21.735], [4.882, 3.659, 21.54], [3.86, 0.133, 17.749], [1.272, 7.031, 17.732], [1.052, 5.394, 19.589], [6.135, 3.663, 23.128], [6.143, 4.112, 17.418], [3.955, 8.945, 19.866], [7.282, 5.414, 23.558], [6.217, 1.983, 19.323], [2.357, 3.659, 21.738], [10.098, 8.912, 23.513], [7.975, 8.896, 18.079], [3.704, 5.351, 19.756], [2.044, 1.905, 23.553], [1.75, 9.048, 16.206], [6.135, 7.164, 23.125], [6.745, 7.353, 18.578], [3.24, 5.569, 15.819], [5.023, 7.025, 19.469], [7.594, 5.447, 18.041], [0.991, 2.039, 19.728], [3.474, 1.909, 22.021], [7.285, 1.915, 23.563], [7.607, 0.165, 21.747], [5.114, 3.667, 19.243], [7.282, 8.915, 23.559], [3.473, 5.411, 22.021], [4.96, 0.319, 19.47], [2.354, 7.159, 21.734], [8.725, 8.915, 22.039], [8.995, 8.867, 19.901], [8.779, 3.724, 18.001], [3.703, 3.606, 17.735], [4.882, 0.162, 21.54], [10.102, 1.906, 23.509], [10.133, 0.152, 21.554], [10.42, 7.095, 19.436], [10.145, 0.862, 14.23], [5.026, 4.198, 15.584], [4.585, 10.332, 14.747], [5.456, 6.842, 11.651], [5.831, 10.349, 13.262], [2.958, 1.371, 12.658], [3.384, 7.936, 14.375], [10.268, 7.749, 13.233], [9.084, 1.806, 15.679], [0.277, 7.655, 16.084], [3.139, 5.797, 13.097], [3.746, 2.968, 14.721], [5.513, 10.181, 16.482], [7.884, 1.87, 18.102], [6.371, 9.967, 18.478], [2.616, 9.696, 14.508], [6.244, 5.265, 19.649], [6.488, 3.42, 12.65], [8.992, 5.517, 19.826], [9.072, 0.117, 17.925]]}, "structure_after_r2SCAN": {"cell_angstrom": [10.5, 10.5, 29.0], "elements": "Si O O O O O Si O O O O O Si Si O Si O O O Si O O O Si O Si Si Si O O Si Si O Si Si Si O O O Si Si O Si O O Si O O O O O Si O Si O O O O Si O Si O Si O O O O O O O O O O O O O O O Hf Hf O O O O O Hf Hf Hf Hf O O O O O O O Hf O Hf Hf O Hf O Hf Hf O O O O O Hf O O O O O O Hf O O O Hf O O Hf Hf O Hf O O Hf O Hf Hf O Hf O O O O O O Hf Hf Sc O O Sc O O Mg O Sc O O Mg Sc O Sc O Sc O O", "tags": "1101111100111111100001001000011101100010000010000010101010100010111001111112221212212121112122112122222122211121121221121211111222122122111222111111111111111111111", "positions_angstrom": [[9.522, 3.006, 11.427], [1.9, 3.764, 12.824], [5.498, 1.942, 8.006], [6.899, 7.849, 13.581], [7.93, 2.873, 11.429], [3.482, 7.829, 10.233], [2.476, 6.716, 9.639], [1.546, 1.815, 14.758], [8.62, 5.064, 6.906], [3.021, 6.167, 8.213], [5.617, 1.708, 12.125], [9.562, 7.197, 11.51], [4.937, 8.277, 10.791], [7.587, 1.92, 14.962], [5.74, 5.372, 13.686], [7.754, 7.863, 15.016], [7.57, 5.575, 12.023], [2.45, 4.68, 6.004], [6.457, 4.384, 8.235], [3.416, 8.642, 6.467], [3.221, 0.674, 7.646], [8.276, 5.882, 9.455], [1.993, 8.897, 7.263], [6.089, 3.212, 7.184], [1.253, 7.01, 14.312], [8.752, 9.887, 7.528], [2.376, 6.126, 6.698], [6.188, 8.374, 8.018], [5.011, 3.895, 6.18], [3.787, 1.538, 10.112], [2.869, 4.741, 11.963], [4.144, 2.024, 11.6], [9.232, 0.253, 6.229], [8.886, 5.878, 10.975], [2.885, 6.769, 14.262], [0.744, 7.982, 7.79], [3.233, 3.182, 7.999], [9.786, 8.64, 7.701], [1.077, 7.491, 9.318], [7.53, 5.58, 8.022], [8.826, 3.444, 6.808], [0.48, 1.343, 7.846], [0.002, 1.269, 6.287], [3.533, 9.895, 5.437], [2.309, 5.42, 10.612], [3.462, 3.5, 6.4], [7.404, 2.807, 6.336], [4.726, 8.61, 7.401], [8.807, 0.345, 8.848], [3.287, 2.171, 5.493], [7.522, 6.498, 15.833], [3.953, 1.818, 8.548], [10.104, 2.414, 12.813], [2.821, 0.724, 6.04], [4.16, 3.709, 11.609], [9.991, 2.781, 5.88], [6.791, 1.524, 16.307], [9.069, 2.975, 8.35], [6.41, 6.506, 12.773], [6.768, 6.92, 7.6], [9.789, 1.638, 8.907], [0.836, 6.633, 6.86], [2.564, 2.655, 13.836], [7.237, 9.408, 7.354], [4.91, 9.556, 11.74], [10.282, 2.004, 10.374], [9.863, 4.57, 11.155], [3.229, 7.18, 5.786], [1.272, 0.677, 5.526], [9.294, 8.102, 14.596], [6.766, 3.167, 14.343], [6.019, 8.56, 9.603], [1.517, 4.175, 17.458], [9.551, 7.852, 17.34], [0.6, 9.878, 13.64], [10.327, 5.925, 23.162], [2.27, 5.931, 23.202], [7.838, 4.183, 21.394], [2.573, 2.468, 17.851], [1.122, 0.675, 22.782], [7.9, 0.722, 13.877], [10.364, 4.174, 21.205], [2.271, 9.424, 23.202], [7.248, 9.165, 15.854], [5.071, 5.937, 23.143], [10.581, 0.724, 19.098], [3.702, 9.43, 21.667], [10.589, 4.227, 19.061], [2.76, 5.872, 17.676], [1.516, 0.774, 17.641], [5.073, 2.436, 23.145], [1.252, 9.371, 19.231], [10.364, 7.677, 21.206], [5.112, 7.682, 21.185], [3.884, 2.477, 19.482], [9.24, 2.417, 19.516], [8.955, 5.932, 21.69], [4.076, 7.781, 17.574], [8.954, 2.433, 21.689], [1.122, 7.677, 22.784], [7.84, 7.684, 21.394], [6.363, 0.685, 22.777], [5.071, 9.434, 23.141], [2.694, 9.442, 17.794], [1.123, 4.176, 22.784], [2.584, 0.677, 21.384], [5.112, 4.18, 21.189], [4.034, 0.67, 17.449], [1.544, 7.544, 17.417], [1.297, 5.912, 19.262], [6.364, 4.184, 22.776], [6.573, 4.321, 17.168], [4.089, 9.444, 19.551], [7.511, 5.934, 23.206], [6.471, 2.381, 19.012], [2.586, 4.18, 21.387], [10.327, 9.433, 23.161], [8.174, 9.374, 17.761], [3.963, 5.888, 19.4], [2.273, 2.426, 23.201], [2.081, 9.483, 15.868], [6.364, 7.684, 22.774], [7.089, 7.741, 18.29], [3.404, 5.954, 15.596], [5.297, 7.559, 19.106], [7.861, 5.862, 17.747], [1.242, 2.51, 19.363], [3.703, 2.429, 21.67], [7.514, 2.436, 23.212], [7.836, 0.686, 21.395], [5.384, 4.096, 18.945], [7.511, 9.436, 23.207], [3.702, 5.932, 21.669], [5.183, 0.806, 19.142], [2.583, 7.68, 21.382], [8.954, 9.435, 21.688], [9.198, 9.386, 19.566], [9.179, 4.26, 17.629], [4.045, 4.086, 17.386], [5.111, 0.683, 21.188], [10.331, 2.426, 23.158], [10.362, 0.673, 21.202], [10.654, 7.607, 19.091], [10.216, 1.13, 14.18], [5.185, 4.405, 15.459], [4.808, 10.543, 14.508], [5.488, 6.964, 11.556], [6.068, 10.4, 13.082], [3.053, 1.487, 12.702], [3.548, 8.192, 13.955], [10.414, 8.044, 12.965], [9.088, 2.262, 15.511], [0.511, 8.177, 15.745], [3.262, 5.914, 12.94], [3.816, 3.198, 14.662], [5.64, 10.456, 16.26], [8.127, 2.485, 17.684], [6.405, 10.142, 18.22], [2.861, 9.985, 14.102], [6.46, 5.722, 19.291], [6.483, 3.631, 12.44], [9.231, 6.028, 19.486], [9.22, 0.619, 17.601]]}, "run_times": ["melt and quench of 2 cells with the learned potential PET-MAD, 64 runs (163 atoms): 2,967 to 6,470 s each on 4 vCPUs (AMD EPYC, Intel Xeon).", "r²SCAN relaxation, 128 runs (163 atoms): 99 to 826 s each on 16 vCPUs (AMD EPYC, Intel Xeon).", "HSE06 single point, 4 runs (163 atoms): 669 to 952 s each on 16 vCPUs (Intel Xeon)."]}